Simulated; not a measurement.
{"formula": "InHfNbO6", "space_group": "P-31c", "property": "effective masses", "method": {"name": "r²SCAN without spin–orbit coupling or phonons, as the bare bands' conductivity masses, averaged over each edge's carriers at 300 K", "program": "The DFT code and BoltzTraP2 26.3.1", "known_error": "In our tests against HSE06 with spin–orbit coupling, r²SCAN's mean masses were 8% off for the electrons of 12 semiconductors and 13% off for the holes of nine, which were mostly too light."}, "notes": ["A carrier's mass is the harmonic mean over directions.", "The distance to the next band is the least at one k-point, among the states within 0.1 eV of the edge.", "Coordinates of k are in the reciprocal axes of the conventional cell.", "The remaining notes are on the crystal's structure and ground state.", "In a wide-gap oxide of Ti, V, Nb, Ta, Mo or W, the gap in r²SCAN is typically 0 to 15% below the measured edge of absorption, by our tests."], "values": {"electron_mass_mₑ": 0.98, "electron_masses_by_direction_mₑ": {"in the ab plane": 0.91, "along c": 1.2}, "electron_density_of_states_mass_mₑ": 1.5, "effective_density_of_conduction_states_at_300_K_per_cm3": 4.7e+19, "conduction_bottom_at": "near k = (0.33, 0.33, 0.47)", "distance_to_the_next_conduction_band_eV": 0.52, "hole_mass_mₑ": 2.7, "hole_masses_by_direction_mₑ": {"in the ab plane": 7.7, "along c": 1.2}, "hole_density_of_states_mass_mₑ": 8.3, "effective_density_of_valence_states_at_300_K_per_cm3": 6e+20, "valence_top_at": "Γ", "distance_to_the_next_valence_band_eV": 0.0}, "structure": {"cell": {"a": 5.307, "c": 9.1}, "sites": [["In", "2b", 0, 0, 0], ["Hf", "2c", "1/3", "2/3", 0.25], ["Nb", "2d", "2/3", "1/3", 0.25], ["O", "12i", 0.0124, 0.3535, 0.6331]], "relaxed_in": "r²SCAN", "starting_structure": "a calculated one from the Alexandria database"}, "ground_state": {"method": "r²SCAN", "program": "dft", "energy_above_hull_meV_per_atom": 101, "magnetic_order": "none"}, "run_times": {"this_property": ["r²SCAN single point with band energies, 2 runs (18 atoms, 48 k-points): 8 s (bands at 1 k-point) and 12 s (bands at 40 k-points) on 4 vCPUs.", "r²SCAN single point with band energies, 4 runs (18 atoms, 48 k-points): from 15 s (bands at 245 k-points) to 24 s (bands at 320 k-points) on 16 vCPUs (AMD EPYC), summing to 72 s.", "BoltzTraP2, band interpolation and Boltzmann transport (18 atoms, 7 bands, 509 irreducible k-points): 9 s on 4 vCPUs (AMD EPYC).", "Together these used 21 vCPU-minutes."]}}